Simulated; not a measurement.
{"formula": "CsLaMgSe3", "space_group": "Cmcm", "property": "spin–orbit splittings at the band edges", "method": {"name": "r²SCAN with spin–orbit coupling", "program": "dft", "known_error": "In our tests on 11 semiconductors with no atom heavier than tellurium, r²SCAN's split-off energies were typically 5% under the measured ones (in Carrier and Wei, arXiv:cond-mat/0403409), while its gaps are usually too narrow, and its spin splittings have had only one test against measurement (Sakano et al., arXiv:1205.3005)."}, "notes": ["The bands, and so the gap, were made self-consistent with spin–orbit coupling, with no atom moved.", "The crystal has an inversion, which with time reversal keeps every level twofold, so no band's spins are split.", "Coordinates of k are in the reciprocal axes of the conventional cell.", "The remaining notes are on the crystal's structure and ground state.", "The gap in r²SCAN+rVV10 is typically 20 to 30% too narrow, by our tests."], "values": {"r²SCAN_gap_without_the_coupling_eV": 2.97, "r²SCAN_gap_with_the_coupling_eV": 2.84, "valence_top_at": "Γ", "conduction_bottom_at": "zone-boundary point k = (0, 1, 0)", "valence_spin_splitting_meV": 0, "valence_spin_splitting_coefficient_α_eV_Å": 0, "conduction_spin_splitting_meV": 0, "conduction_spin_splitting_coefficient_α_eV_Å": 0}, "structure": {"cell": {"a": 4.419, "b": 15.62, "c": 11.677}, "sites": [["Cs", "4c", 0, 0.2602, 0.25], ["La", "4a", 0, 0, 0], ["Mg", "4c", 0, 0.5399, 0.25], ["Se", "4c", 0, 0.9468, 0.25], ["Se", "8f", 0, 0.3778, 0.5629]], "relaxed_in": "r²SCAN+rVV10", "starting_structure": "a calculated one from the Alexandria database"}, "ground_state": {"method": "r²SCAN+rVV10", "program": "dft", "energy_above_hull_meV_per_atom": 24, "magnetic_order": "none"}, "notes_on_the_results": {"notes": ["Without the coupling, neither edge is a threefold level that lies clear of the other bands, so no split-off energy is given."]}, "run_times": {"this_property": ["r²SCAN single point, 2 runs (12 atoms): 9 s (24 k-points) and 15 s (120 k-points) on 4 vCPUs (AMD EPYC).", "r²SCAN single point with band energies (12 atoms, 24 k-points, bands at 49 k-points): 15 s on 16 vCPUs (Intel Xeon).", "r²SCAN single point with band energies (12 atoms, 24 k-points, bands at 8 k-points): 10 s on 4 vCPUs (AMD EPYC).", "r²SCAN+SOC single point with band energies (12 atoms, 24 k-points, with a search for the band edges over many further k-points): 18 s on 16 vCPUs (AMD EPYC).", "Together these used 11 vCPU-minutes."]}}